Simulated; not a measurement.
{"formula": "C22H24Cd2N6O14", "space_group": "P-1", "property": "Bader charges", "method": {"name": "r²SCAN+rVV10, with Bader's analysis of the density", "program": "our DFT code", "known_error": "In our tests on over 100 crystals, our DFT code's and VASP's mean charges of an element differed by 0.01 e in the median, and by about 0.3 e at most, in perchlorates, where our DFT code's match a calculation with all the electrons."}, "notes": ["Sites are numbered by element in the order of the structure's list, and are given only where an element's atoms differ by 0.05 e or more.", "A Bader charge is not an oxidation state: in a salt it's usually smaller, and in an alloy it also counts how the atoms share the space.", "Our own script averages the atoms' charges, and gives any maximum of the density on a bond between two like atoms of a non-metal or metalloid to those atoms.", "The remaining notes are on the crystal's structure and ground state.", "The gap in r²SCAN+rVV10 is typically 20 to 30% too narrow, by our tests."], "values": {"mean_charges_e": {"N": -0.99, "H": 0.33, "Cd": 1.39, "C": 0.58, "O": -1.25}, "charges_of_unlike_sites_e": {"N1": -0.91, "N2": -0.75, "N3": -1.3, "H1": 0.1, "H2": 0.09, "H3": 0.63, "H4": 0.09, "H5": 0.18, "H6": 0.1, "H7": 0.6, "H8": 0.65, "H9": 0.65, "H10": 0.64, "H11": 0.07, "H12": 0.17, "C1": 0.36, "C2": -0.01, "C3": -0.01, "C4": -0.01, "C5": 1.69, "C6": 1.09, "C7": 0.57, "C8": -0.02, "C9": -0.03, "C10": 1.07, "C11": 1.67, "O1": -1.25, "O2": -1.25, "O3": -1.26, "O4": -1.26, "O5": -1.2, "O6": -1.28, "O7": -1.27}, "mean_basin_volumes_Å3": {"N": 12.6, "H": 4.1, "Cd": 14.7, "C": 8.5, "O": 16.6}}, "structure": {"cell": {"a": 7.378, "b": 9.313, "c": 10.258, "alpha": 86.93, "beta": 71.66, "gamma": 72.75}, "sites": [["N", "2i", 0.1189, 0.3509, 0.362], ["N", "2i", 0.2346, 0.2152, 0.3859], ["N", "2i", 0.3457, 0.2716, 0.166], ["H", "2i", 0.0654, 0.038, 0.5813], ["H", "2i", 0.0608, 0.7815, 0.9431], ["H", "2i", 0.0642, 0.2328, 0.7223], ["H", "2i", 0.0963, 0.6265, 0.448], ["H", "2i", 0.1206, 0.4858, 0.1868], ["H", "2i", 0.1579, 0.4917, 0.5697], ["H", "2i", 0.2431, 0.2183, 0.5899], ["H", "2i", 0.3007, 0.1109, 0.9372], ["H", "2i", 0.3034, 0.2068, 0.8015], ["H", "2i", 0.4205, 0.7386, 0.3643], ["H", "2i", 0.4801, 0.5986, 0.5518], ["H", "2i", 0.482, 0.0628, 0.2457], ["Cd", "2i", 0.4537, 0.707, 0.0514], ["C", "2i", 0.0401, 0.5543, 0.5279], ["C", "2i", 0.0473, 0.924, 0.7713], ["C", "2i", 0.1257, 0.9374, 0.6303], ["C", "2i", 0.1216, 0.7928, 0.8337], ["C", "2i", 0.1199, 0.9488, 0.1468], ["C", "2i", 0.1869, 0.3836, 0.2309], ["C", "2i", 0.2775, 0.8185, 0.5496], ["C", "2i", 0.2791, 0.6767, 0.7538], ["C", "2i", 0.3561, 0.6891, 0.6123], ["C", "2i", 0.3686, 0.1705, 0.2646], ["C", "2i", 0.3746, 0.5417, 0.8194], ["O", "2i", 0.1398, 0.8172, 0.1938], ["O", "2i", 0.1858, 0.2648, 0.682], ["O", "2i", 0.2406, 0.9705, 0.0358], ["O", "2i", 0.3267, 0.5431, 0.9505], ["O", "2i", 0.3426, 0.8355, 0.4131], ["O", "2i", 0.3696, 0.1735, 0.8722], ["O", "2i", 0.4952, 0.5684, 0.2541]], "relaxed_in": "r²SCAN+rVV10", "starting_structure": "a measured one from the Crystallography Open Database"}, "ground_state": {"method": "r²SCAN+rVV10", "program": "our DFT code", "energy_above_hull_meV_per_atom": 176, "magnetic_order": "none"}, "notes_on_the_results": {"notes": ["The basins leave out 2% of the cell, where the density is under 0.001 electrons per bohr³.", "The remaining notes are on the crystal's structure and ground state.", "Its volume ends 6% smaller than in the measured structure from which it began. The calculation leaves out thermal and zero-point expansion."]}, "run_times": {"this_property": ["Our DFT code, r²SCAN+rVV10 single point with Bader charges (68 atoms, 75 k-points): 60 s on 16 vCPUs (AMD EPYC)."]}}